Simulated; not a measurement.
{"material": "A free film of β (C2/m) Ga2O3 with (-201) faces, 6 layers of cations thick, in a 2×1 cell, at its crystal's own lattice, with 4 × (H2O taken up) on each face of the cell", "series": ["A free film of β (C2/m) Ga2O3 with (-201) faces, 6 layers of cations thick, in a 2×1 cell, at its crystal's own lattice, with n × (H2O taken up) on each face of the cell. What changes is the number n.", "A free film of β (C2/m) Ga2O3 with (-201) faces, 6 layers of cations thick, in a 2×1 cell, at its crystal's own lattice, with both faces ended alike. What changes is the ending."], "method": "Plane-wave PAW DFT in VASP 6.6.1, with static nuclei and a 600 eV cutoff, on a neutral periodic film of Ga24O44H16 with 14 Å of vacuum and a dipole correction. It was cut from the crystal's r²SCAN+rVV10 structure (indexed on a cell of 12.246, 3.042 and 5.813 Å at 90.0°, 103.8° and 90.0°), with a face of 6.084 × 7.527 Å at 78.3°. Energies are on a 2×2 k-mesh that is shifted off Γ. Levels are on a 3×2 one with Γ, which can miss a band's edge, and so are HSE06's energies, as differences from r²SCAN+rVV10's. One-shot HSE06 is HSE06's energy and levels on r²SCAN+rVV10's orbitals, without self-consistency. There is no vibrational energy, substrate or electrode. The learned potential PET-MAD, with an electrostatic term of ours, relaxed 809 arrangements of a face on 1 cut of the crystal, with the inside held, and then 48 whole films. With its steps, r²SCAN+rVV10 relaxed 3 structures, and this is the lowest that keeps the phase. The others ended +0.07 and +0.07 eV from it. No larger cell was searched, and no other phase unless the film fell into it. Its cations were cut only as they can be in the face's smallest cell. Every atom was free, with no symmetry. The other functionals' values are single points on that structure and on its crystal's. By our own marks, a film keeps its phase if at most a twentieth of its middle layers' bonds break, as few are new, and as vectors they lie within 0.35 Å of the crystal's on average. A bond that moves by over 1.2 Å counts as broken.", "known_errors": ["r²SCAN+rVV10's adsorption energies of water, with no vibrations, against 10 heats measured on oxides' powders: 39% off on average (our mark is 25%), and 10 are too large in size; the changes between them are 59% off (mark 50%), and 26 of 33 go the right way. This missed our marks.", "r²SCAN+rVV10's adsorption energies of water and ammonia, with no vibrations, against 6 from thermal desorption off single faces of TiO2 and MgO: 24% off on average (our mark is 25%), and 5 are too large in size; the changes between them are 40% off (mark 50%), and 6 of 6 go the right way. This met our marks.", "r²SCAN+rVV10's surface energies with water, against 7 measured on powders: 62% off on average (our mark is 25%), and 0 are too large in size; the changes between them are 92% off (mark 50%), and 13 of 17 go the right way. This missed our marks.", "The crystals' ionisation energies in HSE06, one-shot or self-consistent, against 9 from photoemission on oxides and GaN: 7% off on average (our mark is 10%), and 3 are too large in size; the changes between them are 71% off (mark 50%), and 24 of 27 go the right way. This missed our marks.", "A search with twice the effort, from another seed, found a lower form, by over 0.02 J/m², in 3 of 34 films with an ending or moved ions that keep their phase. The largest gain was 0.09 J/m², or 8% of their mean surface energy.", "The records give the forms so found, but a film with no such start may have missed as much.", "With hydrogen on the faces, the levels depend on which of several nearly tied arrangements is lowest. In 33 of our first 94 watered films with several forms, those within 0.1 eV of each other differed by over 0.5 eV in the vacuum's step, and by up to 1.9 eV, or 30% of an ionisation energy.", "In PBEsol, Quantum ESPRESSO's energies for each area differ from VASP's by 1.1% on average, in 82 of our bare films.", "On average over the 11 of our bare Ga2O3 films that had both, one-shot HSE06 differs from self-consistent HSE06 by 0.3% in the energy for each area, +0.09 eV (+1.2%) in the ionisation energy and +0.02 eV (+0.5%) in the gap."], "doubts": ["Some of these results are doubtful; see the notes after them."], "thickness_at_the_crystal's_density_nm": 1.41, "r²SCAN+rVV10_phase": "Of the 56 bonds that its middle has as cut, it has broken 0, and it has made 0 new. As vectors they lie 0.01 Å from the crystal's. The coordination there is 4.9. So it keeps its phase.", "energies": {"about": "The film's energy over that of its crystal and the gases, for the area of its two faces, so it's their mean. The cell takes up 8 H2O, as free molecules at 0 K.", "surface_energy_J_per_m2": {"r²SCAN+rVV10": -0.62, "r²SCAN": -0.662, "PBEsol": -0.75, "LDA": -1.047, "one-shot HSE06": -0.601}, "the_compound's_usual_phase": "β (C2/m)", "the_film's_energy_over_that_phase's_crystal_and_the_gases_meV_per_cation": {"r²SCAN+rVV10": -144.5, "r²SCAN": -154.3, "PBEsol": -175.1, "LDA": -244.2, "one-shot HSE06": -140.1}, "coverage": "8.92 × (H2O taken up) per nm²", "energy_of_the_change_from_the_bare_film_eV": {"for": "each (H2O taken up)", "r²SCAN+rVV10": -1.337, "r²SCAN": -1.219, "PBEsol": -1.165, "LDA": -1.485, "one-shot HSE06": -1.082, "methods_agree_on_the_sign": "yes"}}, "r²SCAN+rVV10_stress": {"about": "The film's stress beyond its crystal's, as the mean of its two faces. It's positive where a face would shrink, and x is along the cell's first axis.", "surface_stress_N_per_m": {"xx": 0.38, "yy": 0.07, "xy": -0.02}}, "levels_eV": {"the_top's_vacuum_over_the_bottom's": {"r²SCAN+rVV10": -0.01, "r²SCAN": -0.01, "PBEsol": -0.01, "LDA": -0.01}, "about_the_edges": "Against the vacuum beside each face. The film's own edges are its last filled and first empty levels, wherever in the film they lie. The crystal's edges are those of the bulk, placed by the mean potential at the middle layers' cations, so they leave out surface states and confinement.", "the_film's_own_edges": {"r²SCAN+rVV10": {"top": {"ionisation_energy": 7.13, "electron_affinity": 3.81}, "bottom": {"ionisation_energy": 7.13, "electron_affinity": 3.81}, "gap": 3.32}, "one-shot HSE06": {"top": {"ionisation_energy": 7.98, "electron_affinity": 3.48}, "bottom": {"ionisation_energy": 7.98, "electron_affinity": 3.49}, "gap": 4.5}}, "the_crystal's_edges": {"r²SCAN+rVV10": {"top": {"ionisation_energy": 7.1, "electron_affinity": 4.16}, "bottom": {"ionisation_energy": 7.11, "electron_affinity": 4.17}, "gap": 2.94}, "one-shot HSE06": {"top": {"ionisation_energy": 7.95, "electron_affinity": 3.83}, "bottom": {"ionisation_energy": 7.96, "electron_affinity": 3.84}, "gap": 4.12}}, "change_in_the_crystal's_ionisation_energy_from_the_bare_film_as_the_faces'_mean": {"r²SCAN+rVV10": -1.21, "one-shot HSE06": -1.22, "methods_agree_on_the_sign": "yes"}}, "r²SCAN+rVV10_structure": {"about": "Coordinations are Hoppe's effective ones, with their weighted bond lengths. An anion's charge is Bader's, with its hydrogens'. A face's anions are those down to 1.2 Å under its outer layer of cations.", "space_group_within_0.05_A": "P-1", "its_cut_leaves_two_like_faces": true, "the_crystal": {"coordination": 4.9, "bond_A": 1.931, "bader_charge_e": 1.96, "anions": ["8 O on 3 cations at 1.89 Å, -1.30 e", "4 O on 4 cations at 2.01 Å, -1.31 e"]}, "layers_of_cations_from_the_top": {"coordination": [4.9, 4.9, 4.9, 4.9, 4.9, 4.9], "bond_A": [1.927, 1.925, 1.931, 1.931, 1.925, 1.927]}, "each_face's_anions_and_any_foreign_ones_inside": {"top": ["4 O on 3 cations at 1.89 Å", "2 OH on 1 cation at 1.84 Å", "2 OH on 3 cations at 2.04 Å", "2 OH2 on 0 cations"], "bottom": ["4 O on 3 cations at 1.89 Å", "2 OH on 1 cation at 1.84 Å", "2 OH on 3 cations at 2.04 Å", "2 OH2 on 0 cations"]}, "cell_A": [[6.084, 0.0, 0.0], [1.521, 7.371, 0.0], [0.0, 0.0, 31.5]], "fractional_positions": {"H": "0.4316 0.7554 0.7775; 0.9319 0.7553 0.7775; 0.7530 0.3078 0.7713; 0.2529 0.3079 0.7712; 0.8532 0.4809 0.7671; 0.3533 0.4808 0.7670; 0.9198 0.3031 0.7110; 0.4198 0.3030 0.7110; 0.9798 0.1033 0.2890; 0.4798 0.1033 0.2890; 0.0467 0.9254 0.2329; 0.5466 0.9254 0.2329; 0.1473 0.0983 0.2287; 0.6473 0.0982 0.2287; 0.4677 0.6510 0.2225; 0.9676 0.6511 0.2225", "O": "0.8021 0.7206 0.7647; 0.3020 0.7206 0.7647; 0.8889 0.3476 0.7631; 0.3888 0.3475 0.7630; 0.5980 0.6120 0.6896; 0.0980 0.6120 0.6896; 0.2616 0.9606 0.6820; 0.7616 0.9606 0.6820; 0.9277 0.2934 0.6793; 0.4277 0.2934 0.6793; 0.7049 0.1836 0.6169; 0.2049 0.1836 0.6169; 0.3734 0.5112 0.6151; 0.8734 0.5112 0.6151; 0.5382 0.8524 0.6101; 0.0382 0.8524 0.6101; 0.9788 0.0872 0.5392; 0.4788 0.0871 0.5392; 0.1431 0.4301 0.5332; 0.6431 0.4301 0.5332; 0.8114 0.7569 0.5320; 0.3114 0.7569 0.5320; 0.0880 0.6493 0.4680; 0.5880 0.6493 0.4680; 0.7563 0.9761 0.4668; 0.2563 0.9761 0.4668; 0.9206 0.3191 0.4608; 0.4206 0.3191 0.4608; 0.3612 0.5539 0.3899; 0.8612 0.5539 0.3899; 0.0259 0.8952 0.3849; 0.5259 0.8952 0.3849; 0.1945 0.2227 0.3831; 0.6945 0.2227 0.3831; 0.9716 0.1129 0.3206; 0.4716 0.1129 0.3206; 0.6376 0.4457 0.3180; 0.1376 0.4457 0.3180; 0.3012 0.7944 0.3104; 0.8012 0.7944 0.3104; 0.0113 0.0587 0.2369; 0.5112 0.0587 0.2369; 0.5973 0.6858 0.2353; 0.0973 0.6858 0.2353", "Ga": "0.8173 0.7339 0.7066; 0.3173 0.7339 0.7066; 0.4888 0.0514 0.6504; 0.9887 0.0514 0.6504; 0.6455 0.4227 0.6473; 0.1454 0.4227 0.6473; 0.8168 0.7379 0.5910; 0.3168 0.7379 0.5910; 0.6997 0.2038 0.5577; 0.1997 0.2038 0.5577; 0.8709 0.5189 0.5008; 0.3709 0.5189 0.5008; 0.0285 0.8874 0.4992; 0.5285 0.8874 0.4992; 0.6998 0.2025 0.4422; 0.1998 0.2025 0.4422; 0.0826 0.6684 0.4090; 0.5826 0.6684 0.4090; 0.7538 0.9837 0.3527; 0.2538 0.9837 0.3527; 0.9105 0.3550 0.3496; 0.4105 0.3550 0.3496; 0.5819 0.6726 0.2934; 0.0819 0.6726 0.2934"}}, "notes_on_the_results": {"doubts": ["Some of its molecules are on no cation, and can turn at little cost, so its levels and the vacuum's step are those of just one of many nearly tied arrangements."]}, "run_times": ["a crystal's r²SCAN+rVV10 relaxation in VASP, with steps from PET-MAD (10 atoms): 616 s on 16 vCPUs (AMD EPYC).", "a search of the faces with the learned potential PET-MAD, 5 runs (30 to 84 atoms): 102 to 805 s each on 16 vCPUs (AMD EPYC, Intel Xeon).", "a film's r²SCAN+rVV10 relaxation in VASP, with steps from PET-MAD (30 atoms): 1,160 s on 16 vCPUs (Intel Xeon).", "a film's r²SCAN+rVV10 relaxation in VASP, with steps from PET-MAD, 3 runs (84 atoms): 910 to 1,095 s each on 32 vCPUs (AMD EPYC).", "relaxations with the learned potential PET-MAD (84 atoms): 36 s on 8 vCPUs (Intel Xeon).", "a film's single points in VASP, in r²SCAN+rVV10, r²SCAN, PBEsol and the LDA, with Bader's charges by critic2 (84 atoms): 2,025 s on 32 vCPUs (AMD EPYC).", "a film's one-shot HSE06 single point in VASP, after one in r²SCAN+rVV10 (84 atoms): 1,427 s on 32 vCPUs (AMD EPYC).", "a crystal's single points in VASP, in r²SCAN+rVV10, r²SCAN, PBEsol and the LDA, with Bader's charges by critic2, 2 runs (10 to 20 atoms): 281 to 570 s each on 16 vCPUs (AMD EPYC, Intel Xeon).", "a crystal's one-shot HSE06 single point in VASP, after one in r²SCAN+rVV10, 3 runs (10 to 20 atoms): 211 to 609 s each on 16 vCPUs (AMD EPYC, Intel Xeon).", "a film's single points in VASP, in r²SCAN+rVV10, r²SCAN, PBEsol and the LDA, with Bader's charges by critic2 (30 atoms): 724 s on 16 vCPUs (AMD EPYC).", "a film's one-shot HSE06 single point in VASP, after one in r²SCAN+rVV10 (30 atoms): 759 s on 16 vCPUs (AMD EPYC).", "a crystal's single points in VASP, in r²SCAN+rVV10, r²SCAN, PBEsol and the LDA, with Bader's charges by critic2 (10 atoms): 376 s on 8 vCPUs (Intel Xeon).", "a molecule's r²SCAN+rVV10 relaxation in VASP, and its single points in the other functionals (3 atoms): 457 s on 16 vCPUs (AMD EPYC)."]}